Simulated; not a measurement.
{"reaction": "SeH(SiMe3) → SeH + SiMe3", "what": "Loss of SiMe3 from hydrido(trimethylsilyl)selenium as a radical, in the gas", "ligands": {"SiMe3": "trimethylsilyl"}, "about": "Each species is calculated as one uncharged molecule in vacuum, in its lowest form found, whatever its form in a real solid, liquid or vapour. Molecules are chosen to fill series, and some have never been made.", "series": ["Loss of SiMe3 from MH(SiMe3) as a radical, in the gas", "Loss of X from SeHX as a radical, in the gas", "Loss of SiMe3 from Se(SiMe3)Z as a radical, in the gas"], "method": {"program": "The DFT code, in Gaussian basis sets, with all electrons and scalar relativity (X2C).", "structures": "Shapes, conformers and spins were searched with the learned potential OrbMol-v2. The lowest few of each spin were then relaxed in PBE0-D3(BJ), which also gave the harmonic vibrations. That used x2c-TZVPPall on C and H, and the energies' basis on other atoms.", "energies": "Single points on those structures, each with a search for lower electronic states, in x2c-TZVPPall (quadruple zeta from K on) with added diffuse functions, and with no counterpoise correction. Open shells are unrestricted, and so is a singlet where that lowers it. Each species has the spin that is lowest in ωB97M-V, which is the main method. ωB97M(2) is a double hybrid.", "CCSD(T)": "On restricted Hartree–Fock orbitals, in x2c-TZVPPall, plus MP2's change on going to x2c-QZVPPall with added diffuse functions. Hf to Hg instead have cc-pwCVTZ-PP and cc-pwCVQZ-PP, with core potentials. The valence is correlated, with any shells just under it, and the rest is frozen. It isn't extrapolated to a complete basis.", "thermal_terms": "An ideal gas at 1 bar, of rigid rotors with PBE0-D3(BJ)'s unscaled harmonic vibrations. The entropy of modes under about 100 cm⁻¹ is damped by Grimme's formula. Only one conformer counts, so entropies and free energies of floppy molecules are rough. All the methods share these terms, and the spin–orbit shift.", "charges_and_bond_orders": "Intrinsic charges and spin populations come from the DFT code's own form of intrinsic atomic orbitals, and bond orders are Wiberg–Mayer indices in similar orbitals.", "spin_orbit_coupling": "Only degenerate radicals' first-order lowering is counted, from their PBE0 orbitals, or for a free atom from the DFT code's built-in PBE atom."}, "check_against_measurements": "On 36 measured main-group bond enthalpies (nearly all to H, halogens or alkyls, and none of them to Ga or In), ωB97M-V is off by a mean of 10 kJ/mol (3.1%), and passes the marks that were set beforehand. Its changes between like molecules are 18% off, and 40 of the 40 clear ones have the right sign. The other methods' mean errors are PBE0-D3(BJ) 4.7% on 39, r²SCAN-D4 5.4% on 39, ωB97M(2) 3.3%, CCSD(T) 3.3% on 38. Cases that the two ωB97M functionals were probably fitted to don't count for those.", "check_of_the_search": "Of 139 random reactions that were searched again, with 2.5 times the effort and other random starts, 0 of 263 species and 2 of 32 saddles came out over 4 kJ/mol lower. The largest fall in a barrier was 41 kJ/mol (13%). The reaction enthalpies moved by a mean of 0.1 kJ/mol (0.04%). That leaves out 1 whose repeat hadn't ended.", "products_less_reactants": {"enthalpy_at_298_K_kJ_per_mol": {"ωB97M-V": 345.9, "PBE0-D3(BJ)": 338.3, "r²SCAN-D4": 332.2, "ωB97M(2)": 351.3, "CCSD(T)": 346.0}, "agreement": "The 5 values agree on its sign. They span 19 kJ/mol, or 6% of ωB97M-V's.", "its_parts_kJ_per_mol": {"ωB97M-V electronic energy": 364.4, "spin–orbit shift": -10.6, "PBE0-D3(BJ) zero-point energy": -10.6, "heating to 298 K": 2.6}, "PBE0-D3(BJ)_entropy_at_298_K_J_per_mol_K": 144, "ωB97M-V_Gibbs_energy_at_1_bar_kJ_per_mol": {"298 K": 303, "500 K": 274, "700 K": 245}, "D3(BJ)_dispersion's_part_of_PBE0's_value_kJ_per_mol": 10.4}, "the_broken_bond_in_PBE0-D3(BJ)": {"ligand": "SiMe3", "distances_Å": {"Se–Si": 2.299}, "bond_order": 0.93, "relaxed_force_constant_N_per_m": 186, "ligand's_intrinsic_charge_e": 0.24, "ligand's_Bader_charge_e": 0.66, "electronic_energy_to_part_the_unrelaxed_fragments_kJ_per_mol": 356, "their_relaxation_afterwards_kJ_per_mol": {"the rest": 0, "the ligand": 0}}, "ceilings_on_the_rate": {"method": "A rough ceiling, as no path was searched: the equilibrium constant, times the rate at which the two products would rejoin if every collision of hard spheres 5 Å across did so, and at most kT/h. A barrier to rejoining, a change of spin or the need to line up makes the real rate lower, perhaps by powers of ten. It's the forward rate alone, in the high-pressure limit, so a small molecule at a reactor's pressure can be far slower, and a surface far faster. The rates aren't checked against measurements, and an error of 10 kJ/mol changes one 8-fold at 300 °C. The methods share their entropies, whose error can be tenfold too, and isn't in the spread.", "200 °C": {"log10_of_the_rate_per_s": {"ωB97M-V": -20.9, "PBE0-D3(BJ)": -20.0, "r²SCAN-D4": -19.4, "ωB97M(2)": -21.5, "CCSD(T)": -20.9}, "spread_across_methods_in_powers_of_ten": 2.1, "in_ωB97M-V": {"set_by": "the products' parting", "ΔH_kJ_per_mol": 345, "log10_of_the_prefactor_of_exp(−ΔH/RT)_per_s": 17.2}}, "300 °C": {"log10_of_the_rate_per_s": {"ωB97M-V": -14.3, "PBE0-D3(BJ)": -13.6, "r²SCAN-D4": -13.0, "ωB97M(2)": -14.8, "CCSD(T)": -14.3}, "spread_across_methods_in_powers_of_ten": 1.7, "in_ωB97M-V": {"set_by": "the products' parting", "ΔH_kJ_per_mol": 344, "log10_of_the_prefactor_of_exp(−ΔH/RT)_per_s": 17.1}}, "400 °C": {"log10_of_the_rate_per_s": {"ωB97M-V": -9.6, "PBE0-D3(BJ)": -9.0, "r²SCAN-D4": -8.6, "ωB97M(2)": -10.0, "CCSD(T)": -9.6}, "spread_across_methods_in_powers_of_ten": 1.5, "in_ωB97M-V": {"set_by": "the products' parting", "ΔH_kJ_per_mol": 343, "log10_of_the_prefactor_of_exp(−ΔH/RT)_per_s": 17.0}}}, "species": [{"species": "SeH(SiMe3)", "name": "hydrido(trimethylsilyl)selenium", "formula": "C3H10SeSi", "spin": "singlet", "starts_relaxed": {"by the learned potential": 24, "by DFT, until clearly higher": 1}, "in_PBE0-D3(BJ)": {"bonds_to_the_centre": [{"ligand": "H", "count": 1, "distances_Å": {"Se–H": 1.466}, "bond_order": 0.98, "relaxed_force_constant_N_per_m": 345, "ligand's_intrinsic_charge_e": 0.07}, {"ligand": "SiMe3", "count": 1, "distances_Å": {"Se–Si": 2.299}, "bond_order": 0.93, "relaxed_force_constant_N_per_m": 186, "ligand's_intrinsic_charge_e": 0.24}], "angles_degrees": {"H–Se–Si": [93]}, "centre's_charge_e": {"intrinsic": -0.31, "Bader": -0.56}, "dipole_moment_D": 1.89, "highest_filled_level_eV": -6.64, "orbital_gap_eV": 6.22, "zero_point_energy_kJ_per_mol": 312.6, "entropy_at_298_K_J_per_mol_K": 398, "strongest_harmonic_infrared_bands_[cm⁻¹,km/mol]": [[371, 26], [632, 22], [863, 309], [1273, 82], [3128, 22]], "atoms_Å": "Se 0.000 0.000 0.000; H -1.364 0.241 0.481; C -1.758 -2.422 -1.656; Si -0.726 -0.901 -1.987; C -1.726 0.361 -2.935; C 0.844 -1.338 -2.900; H -2.647 -2.174 -1.074; H -1.187 -3.166 -1.098; H -2.086 -2.874 -2.597; H -2.615 0.658 -2.375; H -1.136 1.258 -3.131; H -2.054 -0.053 -3.893; H 1.439 -2.060 -2.338; H 0.603 -1.781 -3.870; H 1.457 -0.453 -3.077"}}, {"species": "SeH", "name": "selenium monohydride", "formula": "HSe", "spin": "doublet", "⟨S²⟩_in_ωB97M-V": 0.753, "starts_relaxed": {"by the learned potential": 8, "by DFT, until clearly higher": 1}, "in_PBE0-D3(BJ)": {"bonds_to_the_centre": [{"ligand": "H", "count": 1, "distances_Å": {"Se–H": 1.468}, "bond_order": 0.99, "relaxed_force_constant_N_per_m": 346, "ligand's_intrinsic_charge_e": 0.09}], "centre's_charge_e": {"intrinsic": -0.09, "Bader": 0.09}, "centre's_intrinsic_spin_population": 1.02, "dipole_moment_D": 0.48, "highest_filled_level_eV": -6.99, "orbital_gap_eV": 2.6, "zero_point_energy_kJ_per_mol": 14.5, "entropy_at_298_K_J_per_mol_K": 205, "strongest_harmonic_infrared_bands_[cm⁻¹,km/mol]": [[2429, 10]], "atoms_Å": "Se 0.000 0.000 0.000; H -0.220 0.365 1.405"}}, {"species": "SiMe3", "name": "trimethylsilyl radical", "formula": "C3H9Si", "smiles": "C[Si](C)C", "spin": "doublet", "⟨S²⟩_in_ωB97M-V": 0.751}], "run_times": ["search over shapes, conformers and spins, with the learned potential OrbMol-v2, 3 runs (2 to 15 atoms): 12 to 64 s each on 4 vCPUs (AMD EPYC, Intel Xeon).", "PBE0-D3(BJ) relaxations and vibrations, in the DFT code (15 atoms): 103 s on 8 vCPUs (AMD EPYC).", "single points in four functionals, with PBE0's charges and bond orders, in the DFT code (15 atoms): 61 s on 8 vCPUs (AMD EPYC).", "PBE0-D3(BJ) relaxations and vibrations, in the DFT code, 2 runs (2 to 13 atoms): 8 to 36 s each on 4 vCPUs (AMD EPYC).", "single points in four functionals, with PBE0's charges and bond orders, in the DFT code, 2 runs (2 to 13 atoms): 10 to 38 s each on 4 vCPUs (AMD EPYC).", "CCSD(T) in a triple-zeta basis, and MP2 in a quadruple-zeta one, in the DFT code, 2 runs (13 to 15 atoms): 49 to 60 s each on 16 vCPUs (AMD EPYC).", "CCSD(T) in a triple-zeta basis, and MP2 in a quadruple-zeta one, in the DFT code (2 atoms): 4 s on 4 vCPUs (AMD EPYC).", "PBE0-D3(BJ) single points of the two unrelaxed fragments, in the DFT code (2 atoms): 7 s on 4 vCPUs (AMD EPYC)."]}